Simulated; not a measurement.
{"formula": "Ta2W2O11", "space_group": "R-3m", "property": "point defect", "of": {"defect": "O vacancy", "site": ["O", "18h", 0.1611, 0.8389, 0.0754]}, "method": {"name": "r²SCAN+rVV10 supercell at one k-point, searched from several starting structures in PBEsol, corrected for its size, and set against HSE06's band edges", "program": "VASP 6.6.1, with our DFT code for the band edges and the permittivity, and pydefect 0.10.1 for the correction", "known_error": "Seven anion vacancies' levels were 0.6 eV from measured ones on average; formation energies were 0.5 eV off for Schottky and Frenkel pairs, nearly all in halides, and a like calculation of neutral oxygen vacancies was 0.8 eV off."}, "notes": ["Only the nearest neighbours are listed, so longer bonds may be left out. In such a compound of Ta and W, HSE06's gap may be too wide as well as too narrow, and the levels' depths err with it. The edges' error also passes into the formation energies of charged states, and of those with a shallow or localised carrier.", "The remaining notes are on the crystal's structure and ground state.", "In a wide-gap oxide of Ti, V, Nb, Ta, Mo or W, the gap in r²SCAN+rVV10 is typically 0 to 15% below the measured edge of absorption, by our tests.", "With spin–orbit coupling a gap in r²SCAN+rVV10 is usually too narrow, so it needn't be nearer the real one than the gap without."], "caution": "Some of these results are doubtful; see the notes after them.", "values": {"host_band_gap_eV": 4.31, "stable_charges": [2, 0], "further_charges_may_be_stable": true, "transition_levels": [{"charges": "+2/0", "above_valence_band_eV": 3.23, "below_conduction_band_eV": 1.08}], "formation_energy_with_fermi_level_at_valence_band_top_eV": {"+2": -3.44, "+1": -0.19, "0": 3.01}, "formation_energy_with_fermi_level_in_mid_gap_eV": 0.86, "growth_for_these_energies": {"favours_the_defect": "most", "chemical_potentials_from_elements_at_0_K_eV": {"O": -2.46}, "in_equilibrium_with": ["the phases into which the crystal would decompose, in its place", "solid WO₃ from the Materials Project", "solid W₁₇O₄₇ from the Materials Project"]}, "opposite_growth": {"chemical_potentials_from_elements_at_0_K_eV": {"O": -1.1}, "in_equilibrium_with": ["the phases into which the crystal would decompose, in its place", "O₂ gas at 1000 K and 1 bar"], "adds_to_formation_energy_eV": 1.37}, "capture_of_a_carrier": {"charge_before": 0, "captures": "hole", "zero_phonon_line_eV": 3.19, "relaxation_energy_eV": 1.27, "mean_phonon_energy_meV": 48, "huang_rhys_factor": null, "classical_barrier_to_nonradiative_capture_eV": 0.73, "emission_peak_if_radiative_eV": 1.93, "emission_width_at_300_K_eV": 0.68}}, "structure": {"cell": {"a": 5.644, "c": 24.981}, "sites": [["Ta", "6c", 0, 0, 0.1271], ["W", "6c", 0, 0, 0.3843], ["O", "6c", 0, 0, 0.3153], ["O", "9d", 0.5, 0, 0.5], ["O", "18h", 0.1611, 0.8389, 0.0754]], "relaxed_in": "r²SCAN+rVV10", "starting_structure": "a calculated one from the Open Quantum Materials Database"}, "ground_state": {"method": "r²SCAN+rVV10", "program": "our DFT code", "energy_above_hull_meV_per_atom": 58, "magnetic_order": "none"}, "notes_on_the_results": {"notes": ["Charges from +2 to 0 were calculated, in a supercell of 60 atoms whose images lie 10.6 Å apart. There, at one mean-value k-point, away from Γ, VASP relaxed nine defect structures with PBEsol, and then, with r²SCAN+rVV10, the best at each charge that the defect held. A relaxation stops, often at its first step in the second functional, once it is predicted to gain under 4 meV more in the first or 8 meV in the second, and that gain is counted. One that runs out of steps may have up to 50 meV left. The size correction (after Kumagai and Oba) uses a static permittivity taken as 8 to 35 by axis. In our DFT code's perturbation theory with r²SCAN a polar vibration is too near zero in frequency to fix the permittivity, and that vibration is taken as real and very soft. Of two sites it is on the one that is lowest at a charge of +2, by 0.08 eV in PBEsol. Its other charges were started only there, and on another site its levels may differ.", "Aligned by the mean electrostatic potential, HSE06's valence-band top lies 0.67 eV below r²SCAN+rVV10's, and its conduction-band bottom 0.33 eV above r²SCAN+rVV10's, whose gap is 3.31 eV with the supercell's settings. These values leave out spin–orbit coupling, which narrows the ground state's gap by 0.15 eV. Unless it is said below, a deep level stays put while those edges move, so its depth changes by that edge's shift.", "The level (+2/0) takes more than one electron at once, but there the charge +1 lies 0.03 eV higher, so near that a negative U isn't shown.", "At a charge of +2, one O atom nearby moves 1.3 Å, to lie between two empty sites, and then has 2 W at 1.86 to 2.16 Å, while 2 other O atoms move 0.9 to 1.3 Å. At a charge of 0, its nearest W (at first 1.79 Å away) moves about 0.4 Å inwards, and its nearest Ta (at first 2.04 Å away) moves about 0.1 Å inwards.", "These energies put the crystal 58 meV per atom above its competing phases of other formulas, so it is taken as level with them, which narrows the chemical potentials' range or fixes them.", "At a charge of 0 the defect can capture a hole from the valence-band top, which frees 3.19 eV. The atoms then move, by 10.9 amu^½ Å in mass-weighted distance, and give 1.27 eV to phonons, so the emission peaks at 1.93 eV. Of that relaxation, 0.43 eV is the correction for the cell's size, mostly for the ions' polarisation beyond it. The motion and its forces are only those within the cell. By the forces that set off that motion, the phonons' mean energy is 48 meV, and so the Huang–Rhys factor is 26. That makes the band 0.58 eV wide at half its height in the cold, and 0.68 eV at 300 K. The two states' parabolas cross 0.73 eV up, which is the classical barrier to capture without light. Any error in HSE06's gap passes into these energies. This capture is at the level (+1/0), 3.19 eV above the valence-band top and 1.11 eV below the conduction-band bottom. That isn't among the levels above, since the state at a charge of +1 misses being stable by 0.03 eV where it comes nearest. In that state, with one unpaired electron and 88% of the atoms' spin on one W, its nearest W (at first 1.79 Å away) moves about 0.05 Å inwards, and its nearest Ta (at first 2.04 Å away) moves about 0.25 Å outwards. Stiff modes rule the phonons' mean energy, and far softer ones the atoms' motion, so that Huang–Rhys factor can't be trusted. In our tests in GaN, this method's emission peaks were 0.15 to 0.9 eV too low.", "It didn't settle on every site, so a lower one may have been missed. No run was made at a negative charge, since the search stops where PBEsol shows no level of the defect's own for more electrons, so such a state isn't ruled out.", "O₂ is taken as no richer than at 1000 K and 1 bar, and all else is at 0 K. With the Fermi level less than 1.72 eV above the valence-band top its energy is below zero, so it would form until it had pushed the Fermi level back. No growth is in equilibrium with so unstable a crystal. Its own atoms' chemical potentials are on average 0.06 eV higher than those that are used, and one element's may be many times that, which would shift the formation energies, but not the levels."]}, "run_times": {"this_property": ["Our DFT code, r²SCAN single point, 2 runs (15 atoms): 7 s (49 k-points) and 10 s (196 k-points) on 4 vCPUs (AMD EPYC).", "Our DFT code, r²SCAN single point with band energies, 2 runs (15 atoms, 49 k-points): 8 s (bands at 12 k-points) and 11 s (bands at 35 k-points) on 4 vCPUs (AMD EPYC).", "Our DFT code, HSE06 single point with band energies (15 atoms, 25 k-points, bands at 2 k-points): 30 s on 16 vCPUs (AMD EPYC).", "Our DFT code, r²SCAN single point with band energies (15 atoms, 108 k-points, bands at 4 k-points): 4 s on 4 vCPUs (AMD EPYC).", "Our DFT code, r²SCAN DFPT Γ-point phonons, permittivity and Born charges with their ground state (15 atoms, 49 k-points, further k-points of its own for the field's response): 22 s on 16 vCPUs (AMD EPYC).", "pydefect, finite-size charge corrections, 10 runs: 2 to 3 s each on 4 vCPUs (AMD EPYC), summing to 24 s.", "Its runs, timed or not, include those on the perfect crystal, and any on an element, but not those behind its hull of competing phases."]}}